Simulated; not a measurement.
{"material": "amorphous Nb₇₁Te₂₉ oxide", "family": "optical oxide films and glasses", "design": {"base": "Nb", "second": "Te", "second_percent": 29, "third": null, "third_percent": 0, "fourth": null, "fourth_percent": 0}, "nominal_atomic_percent": {"Nb": 21.16, "O": 70.19, "Te": 8.64}, "method": "One cell of this glass, which learned potentials quenched from the melt and DFT then relaxed. One cell's values scatter about the glass's. Springs kept the hot anions from pairing. So fast a quench leaves more disorder than a real glass has, and the composition may really crystallise or unmix. VASP then calculated the cells in r²SCAN+rVV10 at one k-point, without spin. A learned potential proposes how the ions follow a strain or a field, and directions in which it slides are pinned. That can leave one cell's modulus a fifth too high. The moduli are Voigt's averages, an upper bound. Neighbours are counted within 1.32 times the cation's usual distance to its three nearest anions, and their means are over the cations. The mean bond length averages each kind of bond's median. The formation energy is from the elements' crystals and molecules, with no correction. The electrons' responses are plain r²SCAN's. The spectrum is of independent electrons on a finer mesh, with the empty bands raised by HSE06's shift. Tauc's line is fitted where α is 30,000 to 200,000 per cm, and no gap is given where it ends well below the cells' lowest transitions. The index is at 633 nm, from ε∞ in a finite field, with that spectrum's dispersion.", "check_against_measurements": {"summary": "Against measurements on dense films and bulk glasses of oxides and oxynitrides, this method's mean error, and its root-mean-square error in a change, were: density 1% low and 5% (45 cases); Young's modulus 18% low and 21% (29 cases); index 1% high and 3% (34 cases); dielectric constant κ 3% low and 37% (76 cases); Tauc gap 13% low and 23% (31 cases, and 1 with no value). Over amorphous materials of all sorts, they were 1% high and 2% for 50 bond lengths, and 1% high and 13% for 53 coordination numbers. No formation energy or thermal conductivity was compared.", "properties": {"density": {"bar": "met", "least_change_taken_as_resolved": "12%"}, "Young's modulus": {"bar": "missed, with an error in a change of 21% (23% among films), against a bar of 11% and 64% for predicting no change", "least_change_taken_as_resolved": "26%"}, "refractive index": {"bar": "missed, with an error in a change of 4.1% among films, against a bar of 3.5% and 19% for predicting no change", "least_change_taken_as_resolved": "7%"}, "dielectric constant κ": {"bar": "missed, with an error in a change of 37% (45% among films), against a bar of 15% and 90% for predicting no change", "least_change_taken_as_resolved": "57%"}, "Tauc gap": {"bar": "missed, with an error in a change of 23%, against a bar of 9% and 39% for predicting no change", "least_change_taken_as_resolved": "26%"}, "mean bond length": {"bar": "missed, with an error in a change of 2.7% among films, against a bar of 2% and 22% for predicting no change", "least_change_taken_as_resolved": "4%"}, "mean coordination number": {"bar": "missed, with an error in a change of 13% (15% among films), against a bar of 10% and 69% for predicting no change", "least_change_taken_as_resolved": "17%"}}}, "atoms_in_the_cell": {"Nb": 22, "O": 73, "Te": 9}, "density_g_per_cm3": 5.011, "youngs_modulus_gpa": 67.845, "mean_coordination": 5.226, "mean_bond_length_angstrom": 1.96, "formation_energy_ev_per_atom": -2.403, "static_dielectric_constant": 27.829, "refractive_index": 2.262, "tauc_gap_ev": 3.856, "bulk_modulus_gpa": 34.49, "shear_modulus_gpa": 28.94, "electronic_dielectric_constant": 4.822, "hse06_gap_between_levels_at_gamma_ev": 4.063, "failures": [], "structure_from_the_learned_potential": {"cubic_cell_side_angstrom": 11.285, "positions_angstrom": {"Nb": [[4.03, 2.982, 8.729], [2.668, 6.33, 5.771], [11.144, 10.078, 11.042], [8.132, 1.395, 5.215], [5.365, 3.647, 5.433], [6.914, 8.567, 1.568], [1.668, 4.112, 2.981], [8.89, 8.825, 4.593], [4.808, 6.47, 8.997], [9.225, 6.56, 2.286], [4.179, 0.019, 7.042], [0.298, 6.583, 10.515], [5.813, 7.118, 4.419], [6.312, 10.514, 4.046], [8.296, 5.92, 8.994], [8.977, 0.952, 8.682], [2.06, 8.343, 8.066], [2.314, 1.517, 0.263], [3.098, 1.21, 3.816], [8.609, 5.096, 5.523], [4.399, 5.854, 1.305], [11.091, 3.382, 10.127]], "O": [[6.622, 6.095, 9.764], [4.776, 4.767, 8.299], [6.68, 10.245, 0.724], [5.938, 2.86, 9.798], [0.509, 9.533, 7.989], [4.614, 2.696, 4.077], [8.911, 5.11, 3.599], [5.72, 10.466, 8.13], [10.38, 0.494, 7.309], [5.856, 7.611, 7.656], [5.414, 10.794, 5.663], [4.102, 7.496, 4.998], [3.413, 2.86, 10.551], [2.48, 3.279, 7.838], [7.506, 0.433, 9.807], [1.956, 2.992, 4.399], [8.875, 6.891, 5.57], [5.189, 5.988, 3.024], [7.936, 1.363, 7.176], [10.089, 7.783, 3.513], [9.867, 9.164, 6.251], [11.231, 4.017, 8.313], [7.76, 2.662, 0.635], [0.761, 0.399, 0.729], [6.94, 1.0, 3.682], [9.755, 1.663, 4.604], [7.531, 7.208, 3.115], [8.126, 4.888, 7.502], [7.351, 3.282, 5.208], [3.443, 0.173, 0.223], [10.332, 2.63, 0.481], [1.002, 2.025, 10.03], [9.13, 4.996, 1.1], [4.109, 5.996, 10.647], [5.598, 7.498, 0.862], [9.371, 2.565, 9.307], [5.672, 4.443, 0.928], [5.077, 2.518, 6.854], [8.028, 10.738, 5.277], [3.094, 9.891, 7.305], [9.861, 5.524, 9.986], [6.448, 5.595, 5.355], [3.646, 8.26, 9.38], [0.821, 4.734, 10.937], [7.966, 9.713, 3.062], [8.584, 7.606, 8.35], [0.046, 6.67, 1.61], [1.644, 7.944, 6.202], [3.09, 7.392, 1.995], [2.937, 4.749, 1.66], [6.932, 8.579, 5.205], [5.58, 8.948, 3.073], [0.836, 6.984, 8.788], [1.275, 5.161, 6.316], [1.776, 5.87, 3.84], [1.683, 9.726, 10.129], [1.483, 0.14, 3.444], [8.499, 7.666, 0.911], [3.915, 4.877, 5.603], [4.432, 0.105, 3.32], [3.932, 1.027, 8.611], [10.478, 10.257, 4.113], [10.677, 8.283, 10.736], [3.273, 6.706, 7.583], [10.241, 10.143, 1.457], [6.937, 9.036, 9.754], [10.08, 10.996, 9.864], [11.224, 3.869, 2.561], [1.406, 9.211, 1.324], [1.942, 7.237, 11.08], [10.2, 4.17, 5.859], [3.061, 0.846, 5.671], [2.478, 2.237, 2.029]], "Te": [[2.946, 8.875, 0.033], [10.957, 0.194, 2.708], [0.628, 3.449, 6.666], [7.162, 8.942, 7.784], [1.319, 7.715, 2.672], [9.247, 3.28, 1.873], [5.987, 10.666, 10.178], [5.895, 2.657, 0.357], [0.018, 10.401, 6.379]]}}, "structure_relaxed_by_dft": {"cubic_cell_side_angstrom": 11.305, "positions_angstrom": {"Nb": [[4.042, 3.003, 8.727], [2.666, 6.302, 5.744], [11.166, 10.137, 11.088], [8.155, 1.391, 5.257], [5.401, 3.661, 5.398], [6.955, 8.552, 1.587], [1.676, 4.105, 2.979], [8.903, 8.812, 4.603], [4.788, 6.492, 8.969], [9.288, 6.556, 2.304], [4.19, 11.277, 7.07], [0.261, 6.613, 10.559], [5.812, 7.147, 4.42], [6.338, 10.536, 4.07], [8.292, 5.906, 8.994], [8.947, 0.972, 8.75], [2.013, 8.318, 8.038], [2.325, 1.545, 0.251], [3.128, 1.217, 3.823], [8.622, 5.087, 5.535], [4.393, 5.878, 1.289], [11.105, 3.395, 10.15]], "O": [[6.615, 6.123, 9.735], [4.763, 4.788, 8.277], [6.745, 10.24, 0.74], [5.948, 2.972, 9.807], [0.469, 9.519, 7.99], [4.621, 2.694, 4.056], [8.938, 5.123, 3.591], [5.693, 10.422, 8.175], [10.356, 0.479, 7.399], [5.835, 7.655, 7.67], [5.414, 10.756, 5.68], [4.103, 7.505, 5.024], [3.402, 2.895, 10.533], [2.478, 3.263, 7.832], [7.432, 0.471, 9.853], [1.957, 2.996, 4.409], [8.905, 6.887, 5.572], [5.238, 6.043, 2.998], [7.928, 1.365, 7.212], [10.14, 7.804, 3.523], [9.864, 9.2, 6.268], [11.249, 4.024, 8.326], [7.774, 2.75, 0.621], [0.788, 0.409, 0.668], [6.951, 1.011, 3.716], [9.804, 1.604, 4.674], [7.612, 7.256, 3.158], [8.12, 4.885, 7.489], [7.393, 3.286, 5.184], [3.47, 0.223, 0.163], [10.354, 2.599, 0.488], [1.004, 2.057, 10.021], [9.209, 5.0, 1.093], [4.143, 6.019, 10.66], [5.611, 7.545, 0.853], [9.358, 2.599, 9.347], [5.678, 4.453, 0.964], [5.12, 2.576, 6.832], [8.027, 10.752, 5.309], [3.049, 9.911, 7.344], [9.879, 5.577, 9.984], [6.475, 5.604, 5.339], [3.595, 8.246, 9.371], [0.779, 4.747, 10.997], [7.986, 9.742, 3.081], [8.55, 7.579, 8.308], [0.068, 6.684, 1.628], [1.63, 7.934, 6.183], [3.086, 7.388, 1.998], [2.96, 4.749, 1.666], [6.964, 8.579, 5.252], [5.615, 8.924, 3.114], [0.827, 6.985, 8.819], [1.281, 5.14, 6.337], [1.781, 5.875, 3.845], [1.657, 9.749, 10.152], [1.486, 0.125, 3.451], [8.524, 7.638, 0.92], [3.937, 4.897, 5.562], [4.458, 0.092, 3.343], [4.005, 1.05, 8.601], [10.49, 10.271, 4.13], [10.701, 8.308, 10.78], [3.252, 6.693, 7.571], [10.301, 10.18, 1.505], [6.996, 9.049, 9.759], [10.05, 11.033, 9.93], [11.247, 3.859, 2.563], [1.414, 9.211, 1.313], [1.948, 7.239, 11.104], [10.217, 4.171, 5.875], [3.127, 0.846, 5.673], [2.501, 2.249, 2.036]], "Te": [[2.923, 8.875, 11.296], [10.977, 0.194, 2.778], [0.624, 3.437, 6.692], [7.165, 8.961, 7.786], [1.336, 7.753, 2.673], [9.282, 3.288, 1.862], [6.0, 10.62, 10.234], [5.923, 2.7, 0.334], [11.274, 10.449, 6.43]]}}, "run_times": ["melt and quench on the learned potential PET-MAD-S 1.6 (with VASP's single points, to correct its pressure), 6 runs (104 atoms): 7,315 to 8,002 s each on 4 vCPUs (AMD EPYC).", "r²SCAN+rVV10 relaxation in VASP, 6 runs (104 atoms): 481 to 1,300 s each on 16 vCPUs (AMD EPYC, Intel Xeon).", "r²SCAN response to a field in VASP, 4 runs (104 atoms): 2,288 to 5,739 s each on 16 vCPUs (AMD EPYC, Intel Xeon).", "r²SCAN+rVV10 force constants in VASP, 4 runs (104 atoms): 452 to 1,067 s each on 16 vCPUs (AMD EPYC, Intel Xeon).", "r²SCAN+rVV10 elastic constants in VASP, 6 runs (104 atoms): 799 to 2,028 s each on 16 vCPUs (AMD EPYC, Intel Xeon).", "HSE06 levels in VASP, 4 runs (104 atoms): 188 to 411 s each on 16 vCPUs (AMD EPYC, Intel Xeon).", "r²SCAN optical spectrum in VASP, 4 runs (104 atoms): 678 to 1,278 s each on 16 vCPUs (AMD EPYC).", "r²SCAN response to a field in VASP (again, by damped steps, as the Born charges had missed their sum rule) (104 atoms): 5,097 s on 16 vCPUs (AMD EPYC)."]}